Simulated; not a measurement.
{"material": "amorphous B₀.₆Ga₀.₄O₁.₅ on InAs", "family": "amorphous insulators on silicon, germanium and other cubic channels", "design": {"channel": "InAs", "host": "B", "guest": "Ga", "share": 0.4, "nitrogen": 0}, "what": "one cell of amorphous B₀.₆Ga₀.₄O₁.₅", "formula": "Ga20B30O75", "method": "Quenched from the melt with the learned potential PET-MAD, which also gave the vibrations, and relaxed with its cell in r²SCAN (our DFT code). The gap with vibrations is from one snapshot, so its difference from the gap at rest is noisy. A gap is at Γ. It passes over one filled level for every 20 anions, and up to as many empty ones that are spread over fewer than ten atoms. The optical permittivity is from r²SCAN in VASP.", "check_against_measurements": {"summary": "This method failed its check, against internal photoemission from one group on 12 channels and photoemission from seven groups on silicon. Between channels, a change in the insulator's conduction edge over the channel's valence edge was 0.68 eV off (root mean square), where 0.5 was allowed and predicting no change gives 0.70. A change of insulator was 0.69 eV off for electrons, against 0.64, and 0.87 for holes, against 0.92. Without silica, both were about twice as far off as predicting no change. Against internal photoemission, the conduction edges of insulators other than silica lay 0.5 eV too low on silicon, on average, and 0.5 eV too high on germanium. Barriers for holes were 0.7 eV too high on average, and Al₂O₃'s and HfO₂'s on silicon 0.9 to 2.3 eV too high. Nine of the alloy channels weren't compared, SiGe among them. The channel's gap, which the barrier for electrons subtracts, is unchecked, as are the density, the permittivity and the bonds.", "properties": {}}, "caveats": ["By our own rule, a cell is partly crystallised if its cations' strongest Bragg peak is over half a perfect crystal's. Glassy ones have 0.15 to 0.4 of it, and some lie between.", "The hybrid's gaps of these glasses can miss those of real films by about 2 eV either way. Silica's is 9.9 eV against a measured 8.9 (Afanas'ev and Stesmans, 2000)."], "quench_ps": 15.0, "partly_crystallised": false, "density_g_cm3": 3.066, "optical_permittivity_zz": 2.533, "gap_ev": {"r2scan": 4.246, "hse06": 5.492, "dielectric_dependent_pbe0": 7.814, "dielectric_dependent_pbe0_with_vibrations": 7.165}, "cations": {"B": {"anions_around": 3.067, "median_bond_angstrom": 1.377}, "Ga": {"anions_around": 4.45, "median_bond_angstrom": 1.885}}, "largest_force_left_ev_angstrom": 0.13, "structure_from_learned_potential": {"lattice_angstrom": [[11.849, 0.0, 0.0], [0.0, 11.849, 0.0], [0.0, 0.0, 11.849]], "sites_fractional": [["B", 0.5484, 0.5554, 0.4293], ["O", 0.823, 0.6701, 0.1436], ["O", 0.7906, 0.3247, 0.4546], ["O", 0.5596, 0.9148, 0.4052], ["B", 0.2418, 0.9768, 0.2682], ["O", 0.9473, 0.126, 0.5285], ["O", 0.3494, 0.8725, 0.4877], ["B", 0.2488, 0.1694, 0.3466], ["O", 0.2571, 0.6337, 0.372], ["Ga", 0.9651, 0.9884, 0.0367], ["B", 0.5124, 0.6687, 0.0841], ["O", 0.2671, 0.9995, 0.1614], ["O", 0.452, 0.1201, 0.5086], ["B", 0.0539, 0.671, 0.7328], ["O", 0.6191, 0.2312, 0.4868], ["Ga", 0.1426, 0.2277, 0.0307], ["O", 0.2086, 0.4367, 0.7771], ["O", 0.9877, 0.0169, 0.3644], ["O", 0.1593, 0.3693, 0.0874], ["O", 0.9647, 0.2945, 0.2181], ["O", 0.9582, 0.8159, 0.3299], ["B", 0.4101, 0.239, 0.7064], ["O", 0.5789, 0.5923, 0.769], ["Ga", 0.4718, 0.7011, 0.7573], ["O", 0.3406, 0.3254, 0.6772], ["B", 0.5994, 0.1269, 0.2002], ["O", 0.9836, 0.3622, 0.5099], ["O", 0.8304, 0.1829, 0.1151], ["Ga", 0.6959, 0.9727, 0.3558], ["O", 0.6963, 0.8443, 0.258], ["B", 0.3639, 0.7668, 0.1754], ["Ga", 0.4314, 0.9977, 0.4248], ["O", 0.8305, 0.887, 0.0149], ["B", 0.9111, 0.0458, 0.445], ["B", 0.8962, 0.9981, 0.8109], ["O", 0.9408, 0.5141, 0.1152], ["Ga", 0.9985, 0.7324, 0.4504], ["B", 0.8324, 0.6071, 0.5513], ["O", 0.7035, 0.7772, 0.9026], ["O", 0.0251, 0.1436, 0.095], ["B", 0.8862, 0.1145, 0.6333], ["B", 0.7332, 0.252, 0.1141], ["B", 0.9053, 0.3101, 0.8491], ["O", 0.4943, 0.501, 0.3403], ["O", 0.4062, 0.4892, 0.1601], ["B", 0.2453, 0.3879, 0.6809], ["O", 0.7898, 0.538, 0.9106], ["B", 0.9287, 0.6327, 0.1252], ["O", 0.4526, 0.7601, 0.6178], ["Ga", 0.6422, 0.52, 0.6455], ["O", 0.5873, 0.6626, 0.4238], ["O", 0.4353, 0.7555, 0.0845], ["O", 0.5593, 0.4903, 0.5241], ["O", 0.7974, 0.1857, 0.652], ["Ga", 0.8309, 0.4428, 0.0168], ["O", 0.2929, 0.0514, 0.3554], ["B", 0.9666, 0.9236, 0.2962], ["O", 0.1312, 0.1899, 0.6759], ["B", 0.9375, 0.2108, 0.1442], ["O", 0.5426, 0.6315, 0.1956], ["O", 0.1569, 0.5042, 0.2534], ["O", 0.0726, 0.7828, 0.7], ["B", 0.7844, 0.854, 0.9108], ["O", 0.2928, 0.1777, 0.0182], ["B", 0.3312, 0.7612, 0.8736], ["O", 0.0294, 0.595, 0.6495], ["Ga", 0.1515, 0.7266, 0.0573], ["B", 0.8742, 0.3982, 0.4829], ["O", 0.0703, 0.6412, 0.8415], ["O", 0.0662, 0.5813, 0.4139], ["O", 0.282, 0.2249, 0.2538], ["O", 0.2544, 0.7401, 0.1705], ["O", 0.0935, 0.8945, 0.012], ["O", 0.7371, 0.3645, 0.1047], ["O", 0.39, 0.1551, 0.7795], ["O", 0.0173, 0.7024, 0.1213], ["O", 0.2151, 0.9867, 0.8703], ["O", 0.6804, 0.0972, 0.2743], ["O", 0.9352, 0.3424, 0.9524], ["O", 0.7936, 0.3146, 0.8104], ["O", 0.9217, 0.0341, 0.7015], ["Ga", 0.1997, 0.5606, 0.8616], ["B", 0.1638, 0.5767, 0.3463], ["O", 0.55, 0.6195, 0.9926], ["Ga", 0.8149, 0.8213, 0.1591], ["Ga", 0.2621, 0.788, 0.3812], ["Ga", 0.3551, 0.1289, 0.1533], ["O", 0.3245, 0.6528, 0.8257], ["O", 0.1855, 0.3966, 0.5791], ["O", 0.143, 0.2139, 0.8719], ["Ga", 0.0696, 0.4925, 0.5495], ["Ga", 0.6728, 0.6282, 0.902], ["O", 0.1785, 0.8929, 0.3083], ["O", 0.8247, 0.9087, 0.8165], ["O", 0.7727, 0.5932, 0.646], ["O", 0.4263, 0.8165, 0.8518], ["O", 0.8672, 0.7086, 0.516], ["O", 0.9242, 0.9415, 0.1879], ["O", 0.2074, 0.5776, 0.0158], ["O", 0.4053, 0.7971, 0.2813], ["O", 0.1722, 0.2035, 0.4206], ["B", 0.5267, 0.1953, 0.549], ["B", 0.181, 0.9053, 0.9372], ["O", 0.8597, 0.511, 0.4843], ["O", 0.9802, 0.2768, 0.7666], ["Ga", 0.5633, 0.7722, 0.3208], ["O", 0.6286, 0.2018, 0.1169], ["B", 0.48, 0.5375, 0.2339], ["O", 0.9459, 0.0522, 0.8971], ["B", 0.1548, 0.7992, 0.6209], ["B", 0.7658, 0.2831, 0.7047], ["Ga", 0.2772, 0.1233, 0.8695], ["B", 0.3594, 0.8171, 0.5914], ["O", 0.2629, 0.8165, 0.6574], ["O", 0.1338, 0.7874, 0.5072], ["O", 0.5135, 0.2405, 0.6534], ["O", 0.8077, 0.0017, 0.4572], ["O", 0.7026, 0.354, 0.6344], ["B", 0.0834, 0.2265, 0.7725], ["O", 0.2378, 0.7989, 0.9357], ["Ga", 0.0424, 0.4177, 0.1808], ["O", 0.4908, 0.0874, 0.2083], ["Ga", 0.2616, 0.4855, 0.1278], ["B", 0.6994, 0.3024, 0.5204], ["Ga", 0.085, 0.2348, 0.5366]]}, "structure_after_r2scan": {"lattice_angstrom": [[11.267, 0.129, -0.563], [0.129, 11.806, -0.262], [-0.563, -0.262, 11.918]], "sites_fractional": [["B", 0.5715, 0.563, 0.4499], ["O", 0.7936, 0.6744, 0.0736], ["O", 0.7579, 0.3684, 0.4717], ["O", 0.5717, 0.9101, 0.3986], ["B", 0.2216, 0.979, 0.2587], ["O", 0.9447, 0.1187, 0.5268], ["O", 0.3606, 0.8841, 0.486], ["B", 0.2435, 0.1683, 0.3488], ["O", 0.2481, 0.6444, 0.3704], ["Ga", 0.9661, 0.987, 0.0302], ["B", 0.5101, 0.6565, 0.1057], ["O", 0.244, 0.9999, 0.1559], ["O", 0.4591, 0.1341, 0.4858], ["B", 0.0876, 0.6885, 0.7347], ["O", 0.5691, 0.3011, 0.4981], ["Ga", 0.1295, 0.2276, 0.021], ["O", 0.2314, 0.4159, 0.7846], ["O", 0.9995, 0.0052, 0.3676], ["O", 0.1472, 0.3668, 0.0899], ["O", 0.9437, 0.2974, 0.2048], ["O", 0.9632, 0.8002, 0.3162], ["B", 0.4314, 0.2214, 0.7177], ["O", 0.5777, 0.6171, 0.7837], ["Ga", 0.5419, 0.7694, 0.7703], ["O", 0.3572, 0.3049, 0.6724], ["B", 0.5996, 0.1118, 0.2116], ["O", 0.975, 0.3559, 0.4896], ["O", 0.815, 0.1655, 0.1019], ["Ga", 0.7121, 0.953, 0.3482], ["O", 0.703, 0.825, 0.2472], ["B", 0.3437, 0.7603, 0.1742], ["Ga", 0.4423, 0.0011, 0.4146], ["O", 0.818, 0.8961, 0.0058], ["B", 0.9242, 0.0259, 0.4466], ["B", 0.8746, 0.0088, 0.8027], ["O", 0.9087, 0.5035, 0.0909], ["Ga", 0.993, 0.734, 0.4491], ["B", 0.8469, 0.6264, 0.5894], ["O", 0.6809, 0.7883, 0.8822], ["O", 0.0232, 0.1406, 0.0942], ["B", 0.8696, 0.1143, 0.6182], ["B", 0.7089, 0.2307, 0.0961], ["B", 0.9014, 0.2772, 0.8423], ["O", 0.5097, 0.4995, 0.3638], ["O", 0.4003, 0.4801, 0.183], ["B", 0.2578, 0.3709, 0.6834], ["O", 0.7571, 0.5108, 0.8821], ["B", 0.9051, 0.6214, 0.0786], ["O", 0.5021, 0.8371, 0.6386], ["Ga", 0.6885, 0.5275, 0.7202], ["O", 0.591, 0.6742, 0.4462], ["O", 0.4262, 0.7406, 0.0957], ["O", 0.6137, 0.5028, 0.5436], ["O", 0.777, 0.1916, 0.6195], ["Ga", 0.8076, 0.4079, 0.9865], ["O", 0.281, 0.044, 0.3512], ["B", 0.0095, 0.9075, 0.2902], ["O", 0.1371, 0.1876, 0.6716], ["B", 0.9264, 0.2041, 0.1351], ["O", 0.5418, 0.6255, 0.2209], ["O", 0.1399, 0.5126, 0.2472], ["O", 0.0995, 0.799, 0.7038], ["B", 0.765, 0.871, 0.8996], ["O", 0.2936, 0.1797, 0.0283], ["B", 0.3455, 0.7554, 0.8725], ["O", 0.1049, 0.6057, 0.6537], ["Ga", 0.1352, 0.717, 0.0155], ["B", 0.8653, 0.4079, 0.5012], ["O", 0.0805, 0.6564, 0.8428], ["O", 0.0584, 0.5802, 0.4144], ["O", 0.281, 0.2232, 0.2639], ["O", 0.2294, 0.738, 0.1532], ["O", 0.0849, 0.8845, 0.9841], ["O", 0.7018, 0.3358, 0.0565], ["O", 0.4108, 0.1543, 0.8023], ["O", 0.9996, 0.6858, 0.082], ["O", 0.2201, 0.9892, 0.8769], ["O", 0.6993, 0.0823, 0.2755], ["O", 0.9377, 0.316, 0.9479], ["O", 0.7807, 0.2657, 0.8122], ["O", 0.8979, 0.0385, 0.6961], ["Ga", 0.2185, 0.5536, 0.8497], ["B", 0.152, 0.5817, 0.3449], ["O", 0.561, 0.6039, 0.0237], ["Ga", 0.8245, 0.8193, 0.1492], ["Ga", 0.2535, 0.7981, 0.3855], ["Ga", 0.3481, 0.1246, 0.1637], ["O", 0.3338, 0.6503, 0.8236], ["O", 0.1838, 0.3855, 0.5835], ["O", 0.1451, 0.2085, 0.8675], ["Ga", 0.0682, 0.4938, 0.5496], ["Ga", 0.6717, 0.6373, 0.9339], ["O", 0.15, 0.8941, 0.2915], ["O", 0.7916, 0.9252, 0.8069], ["O", 0.7924, 0.6303, 0.6829], ["O", 0.4386, 0.8222, 0.8676], ["O", 0.8762, 0.7168, 0.535], ["O", 0.9493, 0.9275, 0.1778], ["O", 0.2095, 0.5658, 0.0036], ["O", 0.3878, 0.7981, 0.2833], ["O", 0.1663, 0.2031, 0.4187], ["B", 0.5228, 0.2141, 0.548], ["B", 0.1864, 0.9016, 0.9297], ["O", 0.8912, 0.517, 0.5496], ["O", 0.9726, 0.2693, 0.755], ["Ga", 0.5609, 0.7648, 0.3265], ["O", 0.6057, 0.1855, 0.1259], ["B", 0.4809, 0.531, 0.2572], ["O", 0.934, 0.0584, 0.8936], ["B", 0.1749, 0.8114, 0.6211], ["B", 0.7453, 0.2701, 0.6986], ["Ga", 0.2915, 0.1222, 0.8794], ["B", 0.3889, 0.8492, 0.5965], ["O", 0.2925, 0.8269, 0.6544], ["O", 0.1353, 0.8044, 0.5074], ["O", 0.5354, 0.2049, 0.6658], ["O", 0.8279, 0.9653, 0.4623], ["O", 0.6973, 0.373, 0.6624], ["B", 0.0853, 0.2218, 0.7635], ["O", 0.2506, 0.7986, 0.9335], ["Ga", 0.025, 0.4165, 0.1726], ["O", 0.4891, 0.071, 0.2291], ["Ga", 0.2495, 0.4878, 0.1282], ["B", 0.6535, 0.3822, 0.5339], ["Ga", 0.0811, 0.2352, 0.5323]]}, "run_times": ["r²SCAN and HSE06 on the channel's crystal in our DFT code (8 atoms): 52 s on 16 vCPUs (AMD EPYC).", "melt, quench and vibrations of the glass with PET-MAD, 6 runs (125 atoms): 2,158 to 3,386 s each on 4 vCPUs (AMD EPYC).", "r²SCAN relaxation of the glass in our DFT code, 6 runs (125 atoms): 205 to 811 s each on 16 vCPUs (AMD EPYC, Intel Xeon).", "levels of the glass in our DFT code, once with HSE06 and twice with dielectric-dependent PBE0, 6 runs (125 atoms): 286 to 542 s each on 16 vCPUs (AMD EPYC).", "melt and quench of the insulator on the channel with PET-MAD, 10 runs (295 atoms): 752 to 2,390 s each on 16 vCPUs (AMD EPYC, Intel Xeon).", "r²SCAN relaxation of the stack in our DFT code, 10 runs (295 atoms): 322 to 538 s each on 16 vCPUs (AMD EPYC, Intel Xeon)."]}